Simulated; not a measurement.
{"formula": "AuGaSn", "space_group": "P-1", "property": "Bader charges", "method": {"name": "r²SCAN, with Bader's analysis of the density", "program": "our DFT code", "known_error": "In our tests on over 100 crystals, our DFT code's and VASP's mean charges of an element differed by 0.01 e in the median, and by about 0.3 e at most, in perchlorates, where our DFT code's match a calculation with all the electrons."}, "notes": ["A Bader charge is not an oxidation state: in a salt it's usually smaller, and in an alloy it also counts how the atoms share the space.", "Our own script averages the atoms' charges, and gives any maximum of the density on a bond between two like atoms of a non-metal or metalloid to those atoms.", "Electrons between the atoms, as in an electride, count as an atom's unless the density has a maximum there.", "The values leave out spin–orbit coupling.", "The remaining notes are on the crystal's structure and ground state.", "r²SCAN puts grey tin, the reference for Sn, about 0.1 eV per atom too far below white tin, the metal (against the real difference in Mehl et al., arXiv:2010.07168). So a metal's formation energy can be about 0.1 eV too high for each Sn atom, as our fit to measured intermetallics also finds, with a wide scatter. That changes its energy above the hull only where elemental Sn is a competing phase."], "caution": "The crystal's structure or ground state is in some doubt; see the notes after the results.", "values": {"mean_charges_e": {"Au": -0.9, "Ga": 0.39, "Sn": 0.52}, "mean_basin_volumes_Å3": {"Au": 24.2, "Ga": 17.8, "Sn": 23.1}}, "structure": {"cell": {"a": 4.432, "b": 5.046, "c": 6.489, "alpha": 71.03, "beta": 71.57, "gamma": 86.68}, "sites": [["Au", "2i", 0.2069, 0.1499, 0.2681], ["Ga", "2i", 0.391, 0.7182, 0.5487], ["Sn", "2i", 0.1837, 0.7305, 0.0603]], "relaxed_in": "r²SCAN", "starting_structure": "a calculated one from the Alexandria database"}, "ground_state": {"method": "r²SCAN", "program": "our DFT code", "energy_above_hull_meV_per_atom": 66, "magnetic_order": "none"}, "notes_on_the_results": {"notes": ["The remaining notes are on the crystal's structure and ground state.", "Another structure of this formula, one from Alexandria in space group P4/nmm, lies 15 meV per atom below the crystal."]}, "run_times": {"this_property": ["Our DFT code, r²SCAN single point with Bader charges (6 atoms, 700 k-points): 13 s on 16 vCPUs (AMD EPYC)."]}}